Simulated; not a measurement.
{"formula": "SrInSe2", "space_group": "P4/mmm", "property": "relaxed structure and formation energy", "method": {"name": "r²SCAN+rVV10", "program": "dft"}, "notes": ["A learned potential took the relaxation's first steps, and DFT finished it. No distortion of lower symmetry was looked for, except any that an order of spins or orbitals brings, so the crystal may be unstable against one.", "The hull is built from a list of measured and predicted phases of these elements, in the same method. Most of those were relaxed by a learned potential and then loosely by DFT, which in a few left the potential's cell as it was.", "The states at the Fermi level are averaged over about 0.1 eV.", "A label such as Se1 counts that element's sites, in the structure's order.", "The formation energy is relative to fcc Sr (ferromagnetic in r²SCAN+rVV10, unlike the real metal; the moments lower that metal by about 8 meV per Sr atom), fcc In and trigonal Se.", "Our list of phases has no other structure of this formula, so none was compared."], "structure": {"cell": {"a": 4.278, "c": 6.088}, "sites": [["Sr", "1a", 0, 0, 0], ["In", "1d", 0.5, 0.5, 0.5], ["Se", "1b", 0, 0, 0.5], ["Se", "1c", 0.5, 0.5, 0]], "relaxed_in": "r²SCAN+rVV10", "before_relaxation": {"source": "a calculated one from the Alexandria database", "space_group": "P4mm", "cell": {"a": 4.302, "c": 6.317}, "sites": [["Sr", "1a", 0, 0, 0], ["In", "1b", 0.5, 0.5, 0.4746], ["Se", "1a", 0, 0, 0.5039], ["Se", "1b", 0.5, 0.5, 0.0209]]}}, "values": {"formation_energy_eV_per_atom": -1.422, "energy_above_hull_meV_per_atom": 99, "cohesive_energy_eV_per_atom": 3.92, "band_gap_eV": 0.0, "states_at_fermi_level_per_eV_per_atom": 0.31, "unenhanced_sommerfeld_coefficient_mJ_per_K2_per_mol_of_atoms": 0.74, "density_g_per_cm3": 5.37, "volume_Å3_per_atom": 27.86, "magnetic_order": "none", "dimensions_of_bonding": 3, "is_polar": false, "nearest_neighbours_Å": {"In–Se": 3.03, "Sr–Se": 3.03}, "neighbours": {"Sr": "6 Se (4 at 3.03 and 2 at 3.04 Å) [SrSe₆ octahedron]", "In": "6 Se (4 at 3.03 and 2 at 3.04 Å) [InSe₆ octahedron]", "Se1": "4 In at 3.03 Å and 2 Sr at 3.04 Å", "Se2": "4 Sr at 3.03 Å and 2 In at 3.04 Å"}, "lowest_mixture_of_other_formulas": [{"formula": "InSe", "space_group": "R3m", "share_of_atoms": 0.5, "formation_energy_eV_per_atom": -0.654, "structure_is_from": "the Materials Project"}, {"formula": "SrSe", "space_group": "Fm-3m", "share_of_atoms": 0.5, "formation_energy_eV_per_atom": -2.388, "structure_is_from": "the Materials Project"}], "energy_above_that_mixture_meV_per_atom": 99}, "notes_on_the_results": {"notes": ["The crystal's relaxation began in space group P4mm with 4 atoms in the primitive cell, and ended within 0.03 Å of the higher symmetry of space group P4/mmm.", "Through its 6 Se, Sr shares edges with 4 Sr and 8 In, and corners with 6 Sr (Sr–Se–Sr 180°). Through its 6 Se, In shares edges with 8 Sr and 4 In, and corners with 6 In (In–Se–In 180°).", "No moments survive from a start with parallel spins."], "on_the_method": {"known_error": "On compounds with a large volume per atom in our tests, it missed measured formation enthalpies by 0.06 eV per atom and volumes by 1.7% on average. Its competing phases and elements may have used any of our builds. Put on one zero, their energies agreed within 0.13 meV per atom in nine of ten, but about one magnetic run in fifty ended in another state."}}, "run_times": {"relaxation_and_ground_state": ["The learned potential PET-MAD, first guess at the structure, which DFT may not use (4 atoms): 15 s on 4 vCPUs (AMD EPYC).", "r²SCAN+rVV10 single point, 3 runs (4 atoms): from 4 s (72 k-points, spin-polarised) to 19 s (256 k-points, spin-polarised, light settings) on 4 vCPUs, summing to 28 s.", "r²SCAN+rVV10 relaxation, 2 runs (4 atoms, 360 k-points): 26 s (3 steps) and 27 s (8 steps) on 4 vCPUs (Intel Xeon).", "r²SCAN+rVV10 relaxation (4 atoms, 1,936 k-points, 6 steps): 20 s on 16 vCPUs (Intel Xeon).", "r²SCAN+rVV10 single point with band energies (4 atoms, 392 k-points, bands at 193 k-points): 14 s on 4 vCPUs (Intel Xeon).", "Together these used 13 vCPU-minutes."]}}